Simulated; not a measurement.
{"material": "La₀.₅Y₀.₅ScO₃/K₀.₅Ag₀.₅TaO₃ on SrTiO₃(001)", "family": "junctions of perovskite oxides", "design": {"substrate": "SrTiO3", "face": "001", "first": "La0.5Y0.5ScO3", "second": "K0.5Ag0.5TaO3"}, "junction": "La₀.₅Y₀.₅ScO₃/K₀.₅Ag₀.₅TaO₃ on SrTiO₃(001)", "structure": "perovskite", "substrate": "SrTiO₃", "face": "(001)", "method": {"program": "dft", "version": "0.2.0 for most permittivities and relaxations of superlattices", "settings": "PAW at 520 eV. Each layer is relaxed in r²SCAN as a strained bulk crystal. Its band edges are those of a dielectric-dependent hybrid, which is PBE0 with its share of exact exchange set once to the inverse of the layer's electronic permittivity in r²SCAN. r²SCAN adds the shifts from a finer k-mesh and from spin–orbit coupling. The potentials at the atoms of an r²SCAN superlattice line up the two layers, whose middles are held while the interfaces relax, and the barriers are the mean of its two interfaces'."}, "check_against_measurements": {"summary": "The barrier for holes was compared with five measured junctions (Schafranek et al., 2011; Treske et al., 2015; Baniecki et al., 2017; Kim et al., 2019; Hoffmann et al., 2026), which are too few for a verdict. Two of the five are photoemission values that their authors think 0.3 and 0.4 eV too small, and two more junctions were left out since laboratories disagree. Its mean error was 0.58 eV in a value, more than the measured values' mean size of 0.34 eV, and 0.43 eV in a change between two junctions, which beats predicting no change (0.73 eV) only through one of the five. Two barriers calculated as 1.1 eV were measured as 0.16 and 0.30 eV, and one calculated as −0.54 eV as 0.15 eV. HSE06, which hadn't been chosen beforehand, did better on the same five, with 0.37 eV in a value and 0.16 eV in a change. The barrier for electrons did worse than predicting no change, with a mean error of 1.2 eV on six junctions, whose values were derived from valence offsets and gaps, or from tunnelling fits that their authors call underestimates (Kim et al., 2017 and 2019; Cho et al., 2021). Alloys and the gaps are unchecked.", "properties": {"barrier for holes": {"bar": "missed, with too few cases, an error in a change of 0.43 eV, against a bar of 0.35 and 0.73 for predicting no change, and an error in a value of 0.58 eV, against a bar of 0.17", "least_change_taken_as_resolved": "0.75 eV"}}, "failed": {"barrier for electrons": "an error in a change of 0.83 eV, against a bar of 0.13 and 0.27 for predicting no change"}}, "warnings": "An alloy is one small ordered cell, the interfaces are undoped, and the atoms don't vibrate. Whether a layer could be grown, or would relax its strain, separate or take another structure, is untested. Each bulk layer keeps a centre of inversion, so a ferroelectric is calculated unpolarised. The superlattice's free planes can polarise. In five junctions with a titanate, barring their moves in the plane changed the r²SCAN line-up by up to 0.05 eV. Relaxed in the DFT code's r²SCAN, eleven alloys' lattice constants lay from 0.1% below to 0.8% above the interpolated ones, so an alloy's strains can be out by that much. Two B cations in equal amounts are in rock-salt order, whose gap may be far from a random alloy's. The layers share an AO plane at one interface and a BO₂ plane at the other, and the barriers are the mean of the two. Those planes leave no charge even where the cations' valences differ, so any electron gas is left out.", "definitions": "The barrier for electrons is the second layer's conduction edge less the first's, and that for holes is the first's valence edge less the second's. Of the four methods, the last is the result, and the only one that the check against measurements speaks of. The substrate only sets the lattice in the plane. Strain is positive under tension, against a lattice that in an alloy is interpolated linearly between calculated ones.", "barriers_from_the_first_layer_into_the_second_eV": {"r²SCAN": {"electrons": -2.032, "holes": -0.157}, "HSE06": {"electrons": -2.353, "holes": -0.066}, "dielectric-dependent hybrid": {"electrons": -2.411, "holes": -0.299}, "that hybrid with spin–orbit coupling": {"electrons": -2.54, "holes": -0.331}}, "calculated_alignment": "straddling (type I)", "layers": [{"material": "La₀.₅Y₀.₅ScO₃", "is_an_ordered_model_of_an_alloy": true, "strains_along_the_cell_vectors_in_the_plane_percent": [-2.28, -2.28], "principal_strains_in_the_plane_percent": [-2.28, -2.28], "strain_along_the_growth_percent": 2.45, "mean_bonds_A": {"Sc–O": 2.086}, "mean_B_O_B_angles_degrees": {"in the plane": 143.7, "across the plane": 145.1}, "electronic_permittivity_r2scan": 4.5, "share_of_exact_exchange": 0.222, "orbitals_of_the_edges_r2scan": {"valence": {"O 2p": 0.953, "La 5p": 0.012, "La 5d": 0.013, "Y 4d": 0.013}, "conduction": {"O 2p": 0.041, "Sc 3d": 0.682, "La 5d": 0.116, "La 4f": 0.143, "Y 4d": 0.017}}, "gap_eV": {"r²SCAN": 4.606, "HSE06": 5.904, "dielectric-dependent hybrid": 6.369, "that hybrid with spin–orbit coupling": 6.366}, "structure_before_relaxing_A": {"symbols": ["O", "O", "O", "O", "O", "O", "O", "O", "O", "O", "O", "O", "Sc", "Sc", "Sc", "Sc", "La", "Y", "La", "Y"], "cell": [[5.524, 0.0, 0.0], [0.0, 5.524, 0.0], [0.0, 0.0, 8.106505]], "positions": [[1.2429, 1.5191, -0.202651], [4.0049, 1.2429, 0.202651], [1.5191, 4.2811, -0.202651], [4.2811, 4.0049, 0.202651], [0.276216, 0.0, 2.026626], [2.485784, 2.762, 2.026626], [1.2429, 1.5191, 4.255904], [4.0049, 1.2429, 3.850601], [1.5191, 4.2811, 4.255904], [4.2811, 4.0049, 3.850601], [-0.276216, 0.0, 6.079879], [3.038216, 2.762, 6.079879], [0.0, 0.0, 0.0], [2.762, 2.762, 0.0], [0.0, 0.0, 4.053253], [2.762, 2.762, 4.053253], [2.762, 0.0, 2.026626], [0.0, 2.762, 2.026626], [2.762, 0.0, 6.079879], [0.0, 2.762, 6.079879]]}, "structure_after_relaxing_A": {"symbols": ["O", "O", "O", "O", "O", "O", "O", "O", "O", "O", "O", "O", "Sc", "Sc", "Sc", "Sc", "La", "Y", "La", "Y"], "cell": [[5.524, 0.0, 0.0], [0.0, 5.524, 0.0], [0.0, 0.0, 8.191244]], "positions": [[1.080465, 1.686307, 7.646331], [3.872689, 1.1142, 0.448988], [1.651311, 4.4098, 7.742255], [4.443535, 3.837693, 0.544913], [0.519172, 0.286099, 2.047811], [2.080439, 2.890393, 2.047811], [1.080465, 1.686307, 4.640535], [3.872689, 1.1142, 3.646633], [1.651311, 4.4098, 4.54461], [4.443535, 3.837693, 3.550709], [5.004828, -0.286099, 6.143433], [3.443561, 2.633607, 6.143433], [0.0, -0.0, -0.0], [2.762, 2.762, -0.0], [0.0, -0.0, 4.095622], [2.762, 2.762, 4.095622], [2.821153, -0.246519, 2.047811], [-0.108766, 2.486985, 2.047811], [2.702847, 0.246519, 6.143433], [0.108766, 3.037015, 6.143433]]}}, {"material": "K₀.₅Ag₀.₅TaO₃", "is_an_ordered_model_of_an_alloy": true, "strains_along_the_cell_vectors_in_the_plane_percent": [-1.32, -1.32], "principal_strains_in_the_plane_percent": [-1.32, -1.32], "strain_along_the_growth_percent": 0.89, "mean_bonds_A": {"Ta–O": 1.978}, "mean_B_O_B_angles_degrees": {"in the plane": 167.6, "across the plane": 170.4}, "electronic_permittivity_r2scan": 5.35, "share_of_exact_exchange": 0.187, "orbitals_of_the_edges_r2scan": {"valence": {"O 2p": 0.479, "Ag 4d": 0.52}, "conduction": {"O 2p": 0.009, "Ta 5d": 0.967, "Ag 4d": 0.023}}, "gap_eV": {"r²SCAN": 2.417, "HSE06": 3.485, "dielectric-dependent hybrid": 3.659, "that hybrid with spin–orbit coupling": 3.496}, "structure_before_relaxing_A": {"symbols": ["O", "O", "O", "O", "O", "O", "O", "O", "O", "O", "O", "O", "Ta", "Ta", "Ta", "Ta", "K", "Ag", "K", "Ag"], "cell": [[5.524, 0.0, 0.0], [0.0, 5.524, 0.0], [0.0, 0.0, 7.980465]], "positions": [[1.2429, 1.5191, -0.199506], [4.0049, 1.2429, 0.199506], [1.5191, 4.2811, -0.199506], [4.2811, 4.0049, 0.199506], [0.276208, 0.0, 1.995116], [2.485792, 2.762, 1.995116], [1.2429, 1.5191, 4.189738], [4.0049, 1.2429, 3.790727], [1.5191, 4.2811, 4.189738], [4.2811, 4.0049, 3.790727], [-0.276208, 0.0, 5.985349], [3.038208, 2.762, 5.985349], [0.0, 0.0, 0.0], [2.762, 2.762, 0.0], [0.0, 0.0, 3.990232], [2.762, 2.762, 3.990232], [2.762, 0.0, 1.995116], [0.0, 2.762, 1.995116], [2.762, 0.0, 5.985349], [0.0, 2.762, 5.985349]]}, "structure_after_relaxing_A": {"symbols": ["O", "O", "O", "O", "O", "O", "O", "O", "O", "O", "O", "O", "Ta", "Ta", "Ta", "Ta", "K", "Ag", "K", "Ag"], "cell": [[5.524, 0.0, 0.0], [0.0, 5.524, 0.0], [0.0, 0.0, 7.987172]], "positions": [[1.25953, 1.502472, 7.810759], [4.018122, 1.256121, 0.000107], [1.505878, 4.267879, 7.987065], [4.26447, 4.021528, 0.176414], [0.088741, 0.142979, 1.996793], [2.618862, 2.673316, 1.996793], [1.25953, 1.502472, 4.17], [4.018122, 1.256121, 3.993479], [1.505878, 4.267879, 3.993693], [4.26447, 4.021528, 3.817173], [5.435259, -0.142979, 5.990379], [2.905138, 2.850684, 5.990379], [0.0, 0.0, -0.0], [2.762, 2.762, -0.0], [0.0, 0.0, 3.993586], [2.762, 2.762, 3.993586], [2.783319, -0.021387, 1.996793], [0.015, 2.747021, 1.996793], [2.740681, 0.021387, 5.990379], [-0.015, 2.776979, 5.990379]]}}], "superlattice": {"thicknesses_A": {"K₀.₅Ag₀.₅TaO₃": 22.0, "La₀.₅Y₀.₅ScO₃": 26.6}, "atoms_held": [1, 3, 6, 8, 11, 14, 17, 20, 23, 26, 29, 31, 34, 36, 39, 42, 45, 48, 51, 53, 56, 59, 63, 66, 70, 73, 76, 79, 82, 85, 89, 92, 95, 98, 102, 105, 108, 111, 115, 118], "structure_before_relaxing_A": {"symbols": ["O", "O", "O", "O", "O", "O", "O", "O", "O", "O", "O", "O", "O", "O", "O", "O", "O", "O", "O", "O", "O", "O", "O", "O", "O", "O", "O", "O", "O", "O", "O", "O", "O", "Ta", "Ta", "Ta", "Ta", "Ta", "Ta", "Ta", "Ta", "Ta", "Ta", "Ta", "K", "K", "K", "Ag", "Ag", "Ag", "K", "K", "Ag", "Ag", "Ag", "O", "O", "O", "O", "O", "O", "O", "O", "O", "O", "O", "O", "O", "O", "O", "O", "O", "O", "O", "O", "O", "O", "O", "O", "O", "O", "O", "O", "O", "O", "O", "O", "O", "O", "O", "O", "O", "O", "O", "Sc", "Sc", "Sc", "Sc", "Sc", "Sc", "Sc", "Sc", "Sc", "Sc", "Sc", "Sc", "Sc", "La", "La", "La", "Y", "Y", "Y", "La", "La", "La", "La", "Y", "Y", "Y"], "cell": [[5.524, 0.0, 0.0], [0.0, 5.524, 0.0], [0.0, 0.0, 48.586266]], "positions": [[1.25953, 1.502472, 48.409853], [1.25953, 1.502472, 7.810759], [1.25953, 1.502472, 15.797931], [4.018122, 1.256121, 7.987279], [4.018122, 1.256121, 15.974451], [1.505878, 4.267879, 48.586159], [1.505878, 4.267879, 7.987065], [1.505878, 4.267879, 15.974237], [4.26447, 4.021528, 8.163586], [4.26447, 4.021528, 16.150758], [0.088741, 0.142979, 1.996793], [0.088741, 0.142979, 9.983965], [0.088741, 0.142979, 17.971137], [2.618862, 2.673316, 1.996793], [2.618862, 2.673316, 9.983965], [2.618862, 2.673316, 17.971137], [1.25953, 1.502472, 4.17], [1.25953, 1.502472, 12.157172], [1.25953, 1.502472, 20.144344], [4.018122, 1.256121, 3.993479], [4.018122, 1.256121, 11.980651], [4.018122, 1.256121, 19.967823], [1.505878, 4.267879, 3.993693], [1.505878, 4.267879, 11.980865], [1.505878, 4.267879, 19.968037], [4.26447, 4.021528, 3.817173], [4.26447, 4.021528, 11.804345], [4.26447, 4.021528, 19.791517], [5.435259, 5.381021, 5.990379], [5.435259, 5.381021, 13.977551], [2.905138, 2.850684, 5.990379], [2.905138, 2.850684, 13.977551], [2.905138, 2.850684, 21.964723], [0.0, 0.0, -0.0], [0.0, 0.0, 7.987172], [0.0, 0.0, 15.974344], [2.762, 2.762, 7.987172], [2.762, 2.762, 15.974344], [0.0, 0.0, 3.993586], [0.0, 0.0, 11.980758], [0.0, 0.0, 19.96793], [2.762, 2.762, 3.993586], [2.762, 2.762, 11.980758], [2.762, 2.762, 19.96793], [2.783319, 5.502613, 1.996793], [2.783319, 5.502613, 9.983965], [2.783319, 5.502613, 17.971137], [0.015, 2.747021, 1.996793], [0.015, 2.747021, 9.983965], [0.015, 2.747021, 17.971137], [2.740681, 0.021387, 5.990379], [2.740681, 0.021387, 13.977551], [5.509, 2.776979, 5.990379], [5.509, 2.776979, 13.977551], [5.509, 2.776979, 21.964723], [1.080465, 1.686307, 23.467621], [1.080465, 1.686307, 31.658865], [1.080465, 1.686307, 39.850109], [3.872689, 1.1142, 24.461522], [3.872689, 1.1142, 32.652766], [3.872689, 1.1142, 40.84401], [3.872689, 1.1142, 0.448988], [1.651311, 4.4098, 23.563545], [1.651311, 4.4098, 31.754789], [1.651311, 4.4098, 39.946033], [4.443535, 3.837693, 24.557447], [4.443535, 3.837693, 32.748691], [4.443535, 3.837693, 40.939935], [4.443535, 3.837693, 0.544913], [0.519172, 0.286099, 26.060345], [0.519172, 0.286099, 34.251589], [0.519172, 0.286099, 42.442833], [2.080439, 2.890393, 26.060345], [2.080439, 2.890393, 34.251589], [2.080439, 2.890393, 42.442833], [1.080465, 1.686307, 28.653069], [1.080465, 1.686307, 36.844313], [1.080465, 1.686307, 45.035557], [3.872689, 1.1142, 27.659167], [3.872689, 1.1142, 35.850411], [3.872689, 1.1142, 44.041655], [1.651311, 4.4098, 28.557144], [1.651311, 4.4098, 36.748388], [1.651311, 4.4098, 44.939632], [4.443535, 3.837693, 27.563243], [4.443535, 3.837693, 35.754487], [4.443535, 3.837693, 43.945731], [5.004828, 5.237901, 21.964723], [5.004828, 5.237901, 30.155967], [5.004828, 5.237901, 38.347211], [5.004828, 5.237901, 46.538455], [3.443561, 2.633607, 30.155967], [3.443561, 2.633607, 38.347211], [3.443561, 2.633607, 46.538455], [0.0, 0.0, 24.012534], [0.0, 0.0, 32.203778], [0.0, 0.0, 40.395022], [2.762, 2.762, 24.012534], [2.762, 2.762, 32.203778], [2.762, 2.762, 40.395022], [2.762, 2.762, 0.0], [0.0, 0.0, 28.108156], [0.0, 0.0, 36.2994], [0.0, 0.0, 44.490644], [2.762, 2.762, 28.108156], [2.762, 2.762, 36.2994], [2.762, 2.762, 44.490644], [2.821153, 5.277481, 26.060345], [2.821153, 5.277481, 34.251589], [2.821153, 5.277481, 42.442833], [5.415234, 2.486985, 26.060345], [5.415234, 2.486985, 34.251589], [5.415234, 2.486985, 42.442833], [2.702847, 0.246519, 21.964723], [2.702847, 0.246519, 30.155967], [2.702847, 0.246519, 38.347211], [2.702847, 0.246519, 46.538455], [0.108766, 3.037015, 30.155967], [0.108766, 3.037015, 38.347211], [0.108766, 3.037015, 46.538455]]}, "structure_after_relaxing_A": {"symbols": ["O", "O", "O", "O", "O", "O", "O", "O", "O", "O", "O", "O", "O", "O", "O", "O", "O", "O", "O", "O", "O", "O", "O", "O", "O", "O", "O", "O", "O", "O", "O", "O", "O", "Ta", "Ta", "Ta", "Ta", "Ta", "Ta", "Ta", "Ta", "Ta", "Ta", "Ta", "K", "K", "K", "Ag", "Ag", "Ag", "K", "K", "Ag", "Ag", "Ag", "O", "O", "O", "O", "O", "O", "O", "O", "O", "O", "O", "O", "O", "O", "O", "O", "O", "O", "O", "O", "O", "O", "O", "O", "O", "O", "O", "O", "O", "O", "O", "O", "O", "O", "O", "O", "O", "O", "O", "Sc", "Sc", "Sc", "Sc", "Sc", "Sc", "Sc", "Sc", "Sc", "Sc", "Sc", "Sc", "Sc", "La", "La", "La", "Y", "Y", "Y", "La", "La", "La", "La", "Y", "Y", "Y"], "cell": [[5.524, 0.0, 0.0], [0.0, 5.524, 0.0], [0.0, 0.0, 48.586266]], "positions": [[1.1263, 1.531679, 48.025489], [1.25953, 1.502472, 7.810759], [1.261823, 1.498596, 15.761358], [4.018122, 1.256121, 7.987279], [4.023767, 1.270682, 15.988231], [1.558014, 4.349531, 48.113939], [1.505878, 4.267879, 7.987065], [1.49579, 4.265727, 15.958579], [4.26447, 4.021528, 8.163586], [4.246903, 4.037178, 16.158767], [0.192876, 0.157472, 1.957608], [0.088741, 0.142979, 9.983965], [0.134496, 0.16945, 17.962169], [2.50549, 2.675899, 2.050896], [2.618862, 2.673316, 9.983965], [2.537805, 2.66931, 17.962109], [1.254452, 1.497222, 4.224879], [1.25953, 1.502472, 12.157172], [1.298012, 1.467976, 20.248857], [4.029953, 1.245222, 3.950205], [4.018122, 1.256121, 11.980651], [3.952292, 1.145562, 19.945584], [1.515203, 4.28103, 4.032397], [1.505878, 4.267879, 11.980865], [1.638035, 4.356, 20.105235], [4.278138, 4.022968, 3.785569], [4.26447, 4.021528, 11.804345], [4.375295, 3.919359, 19.605727], [5.416074, 5.372464, 5.991231], [5.435259, 5.381021, 13.977551], [2.927256, 2.845523, 6.004875], [2.905138, 2.850684, 13.977551], [3.113869, 2.8486, 21.872393], [-0.019, 0.009722, 0.040105], [0.0, 0.0, 7.987172], [0.002236, -0.001811, 15.96691], [2.762, 2.762, 7.987172], [2.757605, 2.760813, 15.96439], [0.019672, -0.011972, 4.037989], [0.0, 0.0, 11.980758], [-0.01477, -0.001578, 19.961929], [2.767341, 2.748077, 3.958192], [2.762, 2.762, 11.980758], [2.802146, 2.801138, 19.956171], [2.805465, 5.447047, 2.006934], [2.783319, 5.502613, 9.983965], [2.7808, 5.499501, 17.934595], [0.048601, 2.716814, 1.978785], [0.015, 2.747021, 9.983965], [0.048869, 2.714369, 17.928215], [2.749187, 0.021933, 5.998045], [2.740681, 0.021387, 13.977551], [5.494481, 2.764356, 5.991118], [5.509, 2.776979, 13.977551], [5.468581, 2.83329, 22.227584], [1.197766, 1.562298, 23.542158], [1.080465, 1.686307, 31.658865], [1.079903, 1.687995, 39.845021], [3.900288, 1.077435, 24.319769], [3.872689, 1.1142, 32.652766], [3.873188, 1.120204, 40.843856], [3.898996, 1.009328, -0.026439], [1.834373, 4.527322, 23.83551], [1.651311, 4.4098, 31.754789], [1.650611, 4.414407, 39.95052], [4.445092, 3.823625, 24.669795], [4.443535, 3.837693, 32.748691], [4.440546, 3.843895, 40.937033], [4.549305, 3.821844, 0.160296], [0.494795, 0.269194, 26.086071], [0.519172, 0.286099, 34.251589], [0.504981, 0.297146, 42.433405], [2.107704, 2.839943, 26.092545], [2.080439, 2.890393, 34.251589], [2.076976, 2.879916, 42.421904], [1.087189, 1.686736, 28.660394], [1.080465, 1.686307, 36.844313], [1.041393, 1.705679, 45.031918], [3.892435, 1.122094, 27.674409], [3.872689, 1.1142, 35.850411], [3.836492, 1.08546, 44.079069], [1.664255, 4.411234, 28.560836], [1.651311, 4.4098, 36.748388], [1.672906, 4.44543, 44.837066], [4.462788, 3.827887, 27.618284], [4.443535, 3.837693, 35.754487], [4.442973, 3.827328, 43.951549], [5.208824, 5.265495, 21.875947], [5.008195, 5.239181, 30.169378], [5.004828, 5.237901, 38.347211], [5.098174, 5.251761, 46.534954], [3.445796, 2.629799, 30.171924], [3.443561, 2.633607, 38.347211], [3.360696, 2.696427, 46.487674], [0.045419, -0.08405, 24.0564], [0.0, 0.0, 32.203778], [-0.004397, 0.005759, 40.385021], [2.738336, 2.750955, 24.064743], [2.762, 2.762, 32.203778], [2.762242, 2.76244, 40.385099], [2.806071, 2.768726, 0.012891], [0.006349, -0.005479, 28.127129], [0.0, 0.0, 36.2994], [0.007669, 0.00041, 44.456181], [2.776831, 2.761352, 28.129011], [2.762, 2.762, 36.2994], [2.73023, 2.759013, 44.46872], [2.836899, 5.285883, 26.055887], [2.821153, 5.277481, 34.251589], [2.813383, 5.27317, 42.435189], [5.439359, 2.473174, 26.120184], [5.415234, 2.486985, 34.251589], [5.413233, 2.497334, 42.433501], [2.709443, 0.189208, 22.108778], [2.706396, 0.245554, 30.161563], [2.702847, 0.246519, 38.347211], [2.724153, 0.219375, 46.472113], [0.1072, 3.037201, 30.155065], [0.108766, 3.037015, 38.347211], [0.036202, 3.014117, 46.568449]]}}, "run_times": ["r²SCAN relaxation of a strained layer in the DFT code, 4 runs (20 atoms): 33 to 45 s each on 16 vCPUs (AMD EPYC).", "r²SCAN bands and permittivity of a strained layer in the DFT code, 2 runs (20 atoms): 114 to 143 s each on 16 vCPUs (AMD EPYC, Intel Xeon).", "r²SCAN, HSE06, dielectric-dependent hybrid and spin–orbit levels of a strained layer in the DFT code, 2 runs (20 atoms): 95 to 190 s each on 16 vCPUs (AMD EPYC).", "r²SCAN relaxation of the superlattice (120 atoms): 356 s on 16 vCPUs (Intel Xeon)."]}